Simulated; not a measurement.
{"formula": "LiIn", "space_group": "Fd-3m", "property": "relaxed structure and ground state", "method": {"name": "r²SCANh", "program": "dft", "in_general": "The crystal is relaxed with density functional theory in a plane-wave PAW code, using r²SCANh, a hybrid of r²SCAN with a tenth of exact exchange, with spin. DFT starts from a learned potential's guess (PET-MAD or PET-OMat) where that lies near the starting structure, and from the starting structure too where the guess goes far. A few collinear magnetic orders are tried wherever a moment survives, and the relaxation keeps the starting symmetry unless such an order lowers it. All this is at 0 K, for perfectly ordered crystals, without zero-point energy, spin–orbit coupling, a Hubbard U or long-range dispersion forces. Here r²SCAN relaxes each crystal first and searches its magnetic orders. r²SCANh then relaxes it again on a coarser k-mesh, and its energy is corrected to the usual mesh by the change that r²SCAN shows between the two. That leaves an error of about 2 meV per atom in an insulator, and up to 20 in a metal. Where both functionals give a crystal no moments and a gap of over 0.15 eV, and r²SCAN shows that the coarser mesh displaces its structure, that is corrected in the same way."}, "notes": ["r²SCANh began from r²SCAN's result, and ran on a coarser k-mesh. Its energy is corrected to the usual mesh by the change that r²SCAN shows between the two, which in a metal leaves it uncertain by 5 to 20 meV per atom."], "values": {"volume_Å3_per_atom": 19.64, "density_g_per_cm3": 5.15, "formation_energy_eV_per_atom": -0.382, "band_gap_eV": 0.0, "magnetic_order": "none"}, "structure": {"origin_choice": 2, "cell": {"a": 6.798}, "sites": [["Li", "8a", 0.125, 0.125, 0.125], ["In", "8b", 0.375, 0.375, 0.375]], "relaxed_in": "r²SCANh", "starting_structure": "a measured one from the Crystallography Open Database", "before_relaxation": {"space_group": "Fd-3m", "origin_choice": 2, "cell": {"a": 6.786}, "sites": [["Li", "8a", 0.125, 0.125, 0.125], ["In", "8b", 0.375, 0.375, 0.375]]}}, "measured": ["Measured at an unlisted temperature: a = 6.786 Å (Zeitschrift für Physikalische Chemie, Abteilung B: Chemie der Elementarprozesse, Aufbau der Materie 20, 245, 1933; COD 1539527). Cells that old were often given in kX units, and so may be 0.2% too short. The relaxed volume is 0.5% larger."], "notes_on_the_results": {"notes": ["Relaxed LiIn: space group Fd-3m, 4 atoms in the primitive cell, 19.64 Å³ per atom, 5.15 g/cm³", "Neighbours: Li has 4 Li at 2.94 Å and 10 In (4 at 2.94 and 6 at 3.40 Å). In has 4 In at 2.94 Å and 10 Li (4 at 2.94 and 6 at 3.40 Å).", "Formation energy: −0.382 eV per atom, from bcc Li (space group Im-3m) and tetragonal In (space group I4/mmm).", "Magnetism: no moments.", "r²SCAN had relaxed the crystal to 19.88 Å³ per atom.", "Band gap (r²SCANh): none, so it is a metal."]}, "run_times": {"this_calculation": ["r²SCAN single point, 5 runs (4 atoms): from 2 s (7×7×7 k-mesh) to 5 s (14×14×14 k-mesh) on 4 vCPUs (Intel Xeon), summing to 18 s.", "r²SCAN relaxation, 2 runs (4 atoms, 4 steps): 7 s (8×8×8 k-mesh) and 20 s (14×14×14 k-mesh) on 4 vCPUs (Intel Xeon).", "r²SCANh relaxation (4 atoms, 7×7×7 k-mesh, 4 steps): 42 s on 16 vCPUs (AMD EPYC).", "Together these used 14 vCPU-minutes."]}}